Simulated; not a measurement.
{"formula": "BaCu2(TeO3)2Cl2", "space_group": "P2_1", "property": "band gap and magnetic moments under pressure", "method": {"name": "r²SCAN, from cells of slightly less and more volume with the shape and atoms relaxed, at 0 K", "program": "dft", "known_error": "In our tests of r²SCAN on nine mostly stiff crystals without moments, the gap's dE/d ln V was on average 1.0 eV from the measured one and its dE/dP 7 meV per GPa, though a soft crystal's error per GPa can be many times that, and those tests say nothing of a magnet's slopes."}, "notes": ["The slopes leave out spin–orbit coupling, which can change them.", "The remaining notes are on the crystal's structure and ground state.", "r²SCAN can choose the wrong magnetic order, or give one to a crystal that really has none."], "caution": "The crystal's structure or ground state is in some doubt; see the notes after the results.", "structure": {"cell": {"a": 7.449, "b": 7.489, "c": 8.285, "beta": 97.67}, "sites": [["Ba", "2a", 0.1374, 0, 0.0673], ["Cu", "2a", 0.3095, 0.0272, 0.5976], ["Cu", "2a", 0.36, 0.4989, 0.086], ["Te", "2a", 0.1324, 0.3709, 0.3917], ["Te", "2a", 0.342, 0.6515, 0.767], ["Cl", "2a", 0.1104, 0.2578, 0.7616], ["Cl", "2a", 0.4529, 0.7312, 0.379], ["O", "2a", 0.1228, 0.8456, 0.6336], ["O", "2a", 0.1557, 0.3865, 0.1679], ["O", "2a", 0.1847, 0.1253, 0.3988], ["O", "2a", 0.1988, 0.6624, 0.9412], ["O", "2a", 0.4468, 0.886, 0.7677], ["O", "2a", 0.477, 0.068, 0.066]], "relaxed_in": "r²SCAN", "starting_structure": "a calculated one from the Materials Project"}, "values": {"gap_slope_with_pressure_meV_per_GPa": -41.3, "gap_slope_with_log_volume_eV": 1.79, "least_direct_gap_slope_with_log_volume_eV": 1.97, "log_moment_slope_with_log_volume": 0.12, "hydrostatic_bulk_modulus_GPa": 43.3}, "ground_state": {"method": "r²SCAN", "program": "dft", "energy_above_hull_meV_per_atom": 0, "band_gap_eV": 1.31, "band_gap_with_spin_orbit_eV": 1.31, "magnetic_order": "ferrimagnetic"}, "notes_on_the_results": {"notes": ["With 2% less and more volume (steps of 0.02 in ln V), and the shape and atoms relaxed, in the same magnetic order, the pressure changes by +0.92 and −0.81 GPa, which is a bulk modulus of 43.3 GPa. Each 1% of volume changes a by 0.28%, b by 0.59% and c by 0.14%, and the angles too.", "The r²SCAN gap changes by −36 meV when squeezed and by +36 meV when stretched, so dE/d ln V is 1.79 eV and dE/dP is −41.3 meV per GPa.", "The least direct gap changes by −40 meV when squeezed and by +39 meV when stretched, so its dE/d ln V is 1.97 eV and its dE/dP is −45.5 meV per GPa.", "The integral of the spin density's size, which is 0.16 μB per atom, changes by −0.24% when squeezed and by +0.23% when stretched, so d ln m/d ln V is 0.12.", "The remaining notes are on the crystal's structure and ground state.", "Its opposed Cu moments are equal, as in an antiferromagnet, and it counts as ferrimagnetic only because no symmetry relates their sites.", "Without a U, the gap in r²SCAN of a compound with moments on an open d shell can be several times too narrow."]}, "run_times": {"this_property": ["r²SCAN relaxation in a fixed cell, 7 runs (26 atoms, 90 k-points, spin-polarised): from 2.0 min (4 steps) to 3.5 min (7 steps) on 16 vCPUs (AMD EPYC), summing to 18 min.", "r²SCAN single point with band energies, 3 runs (26 atoms, 90 k-points, spin-polarised): from 54 s to 72 s (both of those: bands at 35 k-points) on 16 vCPUs (AMD EPYC), summing to 3.1 min.", "Together these used 5.7 vCPU-hours."]}}